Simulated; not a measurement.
{"formula": "Tl3In3SnI8", "space_group": "R-3m", "property": "Bader charges", "method": {"name": "r²SCAN+rVV10, with Bader's analysis of the density", "program": "our DFT code", "known_error": "In our tests on over 100 crystals, our DFT code's and VASP's mean charges of an element differed by 0.01 e in the median, and by about 0.3 e at most, in perchlorates, where our DFT code's match a calculation with all the electrons."}, "notes": ["A Bader charge is not an oxidation state: in a salt it's usually smaller, and in an alloy it also counts how the atoms share the space.", "Our own script averages the atoms' charges, and gives any maximum of the density on a bond between two like atoms of a non-metal or metalloid to those atoms.", "The values leave out spin–orbit coupling.", "The remaining notes are on the crystal's structure and ground state.", "Without spin–orbit coupling, the gap in r²SCAN+rVV10 of a halide of Tl or Pb is typically about 10% too narrow.", "With spin–orbit coupling a gap in r²SCAN+rVV10 is usually too narrow, so it needn't be nearer the real one than the gap without."], "values": {"mean_charges_e": {"Tl": 0.58, "In": 0.64, "Sn": 0.99, "I": -0.58}, "mean_basin_volumes_Å3": {"Tl": 33.7, "In": 32.1, "Sn": 25.9, "I": 50.2}}, "structure": {"cell": {"a": 9.716, "c": 23.943}, "sites": [["Tl", "9d", 0.5, 0, 0.5], ["In", "9e", 0.5, 0, 0], ["Sn", "3a", 0, 0, 0], ["I", "6c", 0, 0, 0.2511], ["I", "18h", 0.1565, 0.8435, 0.0773]], "relaxed_in": "r²SCAN+rVV10", "starting_structure": "a calculated one from the Alexandria database"}, "ground_state": {"method": "r²SCAN+rVV10", "program": "our DFT code", "energy_above_hull_meV_per_atom": 54, "magnetic_order": "none"}, "notes_on_the_results": {"notes": ["The basins leave out 4% of the cell, where the density is under 0.001 electrons per bohr³."]}, "run_times": {"this_property": ["Our DFT code, r²SCAN+rVV10 single point with Bader charges (15 atoms, 4×4×4 k-mesh): 39 s on 4 vCPUs (Intel Xeon)."]}}